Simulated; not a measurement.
{"step": "Ir(acac)(CO)2* → Ir(acac)(CO)* + CO*", "covered_by": "CH3*, 12 in the cell, or 6.6 a nm²", "abbreviations": {"acac": "acetylacetonate, C5H7O2"}, "face": "Ir(211)", "about": "Part of a network of reactions for the thermal atomic layer deposition of Ir on itself. The slab was cut from the crystal at rev-vdW-DF2's lattice (a = 3.859 Å), and is 8.5 Å thick, with its lowest 50% of atoms held. It has (111) terraces three atoms wide, between (100) steps. In rev-vdW-DF2's tests of this slab with Cl, CO and an adatom, a finer k-mesh than the energies' moved an energy of adsorption by up to 0.008 eV (0.4%), a wider cell (where the site was the same) by 0.009 eV (0.5%), and more held layers by 0.02 eV (1.2%), where the percentages are of those energies' mean size.", "method": "Plane-wave PAW DFT in our DFT code. rev-vdW-DF2 made the structures and vibrations, from starts that learned potentials proposed, and r²SCAN+rVV10, optB88-vdW and RPBE are single points on those structures. optB88-vdW is close kin to rev-vdW-DF2, so their agreement shows little. RPBE has no dispersion, so it binds large fragments too weakly, to the slab and to each other. A star marks what is adsorbed. Energies are electronic, with no zero-point energy unless they say so. PET-MAD ran with D3 dispersion. The slab is Ir120, with its lowest 60 atoms held, in a cell of 1.82 nm² by 27.5 Å, with a dipole correction. Its k-mesh is 2×2 shifted for structures and 2×2 shifted for energies, which are extrapolated from a Gaussian smearing of 0.2 eV. Each energy had a search for lower electronic states. rev-vdW-DF2's also tested for a magnet, and the other methods have spin only where it found one. In a bond or a structure the slab's atoms are marked (s) and the layer's (l), and z is from the slab's highest atom under the layer alone. Atoms count as bonded within 1.22 times the sum of their covalent radii plus 0.1 Å, and hollows of different stacking aren't told apart. Wavenumbers are with the slab held still, so by the reduced mass the stretch of a bond to one of its atoms is too low, by up to about half where that atom is much the lighter. The layer is held still too, so the stretch of a heavy atom's bond to one of its light atoms can be several times too low. The layer's copies are spectators, and whatever the equation names is added to them. Every structure has that same count, which stay whole on the slab but are arranged anew, and its energy is taken against the layer alone, as its own search arranged it, which needn't be the lowest way. What is added can squeeze the spectators into the rest of a small cell, which can cost more than on a wide face at this coverage. Only a metal atom that is added, bare or in a complex, may bond to spectators, and not if one of its ligands is their like. Any other bond to one counts as another species, and so as another step. Whether such a layer would form, or last at a process's temperature, isn't tested here. Each reactant and product is at its lowest found, in a cell of its own with the whole layer. But Ir(acac)(CO)2* was sought by landing the free molecule, so a lower form may lie behind a barrier. A path may pass through such a form, and the values still count from the given one.", "the_layer_alone_in_rev-vdW-DF2": {"copies_by_their_bonds": {"C to 1 Ir": 10, "C to 2 Ir; H to 1 Ir": 2}}, "search": "The learned potential PET-MAD began 18 scans and 40 guesses with the bonds half made, tried tops in 64 further arrangements of the spectators, and refined the lowest. DFT tried 2 of its lowest paths, and a lower one may exist. Moves between sites, of the spectators too, are taken to be faster than the step.", "known_errors": ["Against 15 barriers of small molecules on Ru, Rh, Ir and NiAl, derived from measurements (three are those of functionals that match molecular beams, one of them RPBE), the mean absolute error was 0.41 eV (46% of the mean size) in rev-vdW-DF2, 0.50 (55%) in r²SCAN+rVV10, 0.35 (39%) in optB88-vdW and 0.16 (18%) in RPBE. On average rev-vdW-DF2 put the 7 from the gas 0.56 eV (77%) too low, the 5 splittings on the surface 0.29 eV (31%) too low and the 3 recombinations 0.28 eV (22%) too high. In rev-vdW-DF2, 29 differences between them of over 0.2 eV (0.87 on average) were 58% off, and 86% had the right sign. So rev-vdW-DF2 missed our pass mark (0.2 eV and 25%, with differences under 50% off and 85% right in sign). RPBE met it. Trends between faces are barely tested. No measured case had a halogen, a precursor or a large ligand, or was on Mo or a silicide.", "In all 26 whole reactions that were checked against tabulated enthalpies (of metal halides, carbonyls and RuO₄), all four methods put the way from the gaseous precursor to the film too far uphill, by a mean 1.6 to 1.9 eV a molecule (47% to 57% of the mean size). Their spread doesn't show this error, and how it's shared among the steps is unknown.", "That check is of clean faces. Among spectators only two values were checked, water's binding among O on Ru and CO's barrier to burning among O on Rh (with 0.44 of a layer, against the measured 0.5), and the mean absolute error was 0.18 eV (20% of the mean size) in rev-vdW-DF2, 0.33 (37%) in r²SCAN+rVV10, 0.18 (21%) in optB88-vdW and 0.27 (30%) in RPBE. These are too few for a pass.", "A lower arrangement may exist. A fragment that is no step's reactant has seldom had such a start.", "Of 161 random states and tops on covered faces, a search twice as long from another seed found one lower by over 0.1 eV for 29 (18%), by 1.12 eV at most, and only a higher one for 25. It found one for 1 of the 2 that had none.", "In 14 random cases with no spin in the narrower cells, VASP's r²SCAN+rVV10 gave the saddles' heights over their two ends within 0.008 eV of this program's on average (1.0% of their mean size), and 0.04 eV at worst."], "outcome": "The top is a saddle that was converged on DFT's forces, with a negative curvature along its mode. DFT relaxations from its two sides gave the structures before and after it. Those could stop at 0.05 eV/Å, so either may be a shelf and no true minimum.", "top_above_the_reactants_eV": {"covered": {"rev-vdW-DF2": 0.08, "r²SCAN+rVV10": 0.06, "optB88-vdW": 0.08}, "clean": {"rev-vdW-DF2": 0.02, "r²SCAN+rVV10": 0.0, "optB88-vdW": 0.01, "RPBE": -0.01}}, "top_above_the_free_molecule_eV": {"covered": {"rev-vdW-DF2": -1.39, "r²SCAN+rVV10": -2.13, "optB88-vdW": -1.38, "RPBE": 2.54, "range": "4.67 eV, 251% of their mean size (0.75 eV without RPBE)", "signs": "differ, but only by RPBE's"}, "clean": {"rev-vdW-DF2": -4.34, "r²SCAN+rVV10": -5.09, "optB88-vdW": -4.24, "RPBE": -1.99}}, "rise_of_the_top_from_the_clean_face_eV": {"rev-vdW-DF2": 2.94, "r²SCAN+rVV10": 2.97, "optB88-vdW": 2.86, "RPBE": 4.53, "range": "1.67 eV, 50% of their mean size (0.11 eV without RPBE)", "signs": "agree"}, "entrance": "PET-MAD pressed the molecule through the layer onto the slab and lifted it off in several ways, and DFT relaxed only the highest point of the lowest one or two, with the height of its centre held and springs that keep its bonds from stretching far, which can raise it. A point whose layer then moved by over 0.8 Å is passed over, so the easiest way in may be lower. It lay 5.4 Å from the slab, and at -0.17 eV against the free molecule in rev-vdW-DF2. So no clear barrier over the gas was seen, but the potential may hide one further in.", "rates": {"about": "By transition-state theory, at kT/h over the highest in free energy of the top and the two sides, with no tunnelling, diffusion or count of equivalent paths. Where two fragments meet, a constant is per site, and is to be multiplied by both coverages. The adsorbate's atoms vibrate harmonically on a rigid slab, with imaginary modes and those under 50 cm⁻¹ raised to that, which understates the entropy of what is loosely bound. They leave out the layer's own vibrations and the entropy of its arrangements. The products apart have no energy here, so no rise to them is counted.", "°C": [200, 300, 400], "forward": {"rev-vdW-DF2_zero_point_change_to_the_top_eV": -0.02, "rev-vdW-DF2_prefactor_over_the_top_at_300_°C_per_s": "4.9e+12", "log10_rate_constant_per_s": {"rev-vdW-DF2": [11.9, 12.1, 12.2], "r²SCAN+rVV10": [12.1, 12.3, 12.3], "optB88-vdW": [12.0, 12.1, 12.2], "RPBE": [11.8, 12.0, 12.1], "range": [0.3, 0.3, 0.2], "range_without_RPBE": [0.2, 0.2, 0.1]}}, "from_the_gas": {"about": "Of an ideal gas that is trapped at every collision, and then either leaves or takes this step, on 15 sites a nm². It assumes a free way to where the path begins, which may be a ready hole in the layer, so the real chance may be orders of magnitude lower.", "collisions_per_site_and_s_at_10_Pa": [4300.0, 3900.0, 3600.0], "log10_chance_per_collision_if_the_way_in_is_free": {"rev-vdW-DF2": [0.0, 0.0, 0.0], "r²SCAN+rVV10": [0.0, 0.0, 0.0], "optB88-vdW": [0.0, 0.0, 0.0], "RPBE": [-34.3, -29.5, -26.1], "range": [34.3, 29.5, 26.1], "range_without_RPBE": [0.0, 0.0, 0.0]}}}, "in_rev-vdW-DF2": {"apart": {"Ir(acac)(CO)2*": "Ir to 4 Ir; C to 1 Ir (×3); O to 1 Ir (×2)"}, "along_the_path": {"before": {"eV_against_the_top_on_the_structures_mesh": -0.09, "parting_Ir1–C16_Å": 2.04, "bonded": "Ir to 4 Ir; C to 1 Ir (×3); O to 1 Ir (×2)"}, "top": {"eV_against_the_top_on_the_structures_mesh": 0.0, "parting_Ir1–C16_Å": 2.4, "bonded": "Ir to 5 Ir; C to 1 Ir (×3); O to 1 Ir (×2)"}, "after": {"eV_against_the_top_on_the_structures_mesh": -0.11, "parting_Ir1–C16_Å": 2.95, "bonded": "Ir to 5 Ir; C to 1 Ir (×3); O to 1 Ir (×2)"}}, "at_the_top": {"bonds_to_the_slab_Å": {"Ir1–Ir(s)": [2.6, 2.67, 2.75, 2.8, 3.04], "C6–Ir(s)": [2.37], "O7–Ir(s)": [2.01], "C8–Ir(s)": [2.21], "O15–Ir(s)": [2.29], "C16–Ir(s)": [1.89]}, "own_bonds_Å": {"C2–C6": 1.5, "C6–O7": 1.34, "C6–C8": 1.46, "C8–C10": 1.43, "C10–C11": 1.49, "Ir1–O15": 2.14, "C10–O15": 1.28, "Ir1–C16": 2.4, "C16–O17": 1.17, "Ir1–C18": 1.85, "C18–O19": 1.16}, "bader_charge_e": -0.56, "bader_charges_e": {"Ir1": 0.4, "C2": 0.03, "C6": 0.58, "O7": -1.01, "C8": -0.1, "C10": 0.74, "C11": 0.01, "O15": -1.08, "C16": 0.86, "O17": -1.11, "C18": 0.94, "O19": -1.1}, "work_function_eV": {"the_layer_alone": 4.72, "with_it": 4.77}, "wavenumbers_cm-1": "123i 74 82 83 86 105 108 112 131 138 151 159 166 196 231 270 285 294 329 396 417 436 449 465 477 483 525 540 580 625 845 897 923 981 984 988 996 1147 1220 1247 1330 1347 1365 1398 1412 1424 1429 1434 1859 1963 2929 2933 2979 3023 3051 3068 3112", "to_the_nearest_spectators_Å": ["H3–H(l) 2.18", "H4–H(l) 2.22", "O7–H(l) 2.34"], "structure_Å": "Ir1 0.00 0.00 0.93; C2 6.02 1.63 2.78; H3 6.89 1.21 2.27; H4 6.16 2.71 2.92; H5 5.95 1.16 3.78; C6 4.76 1.30 2.04; O7 4.54 -0.02 1.89; C8 3.64 2.23 2.12; H9 3.84 3.12 2.70; C10 2.27 1.82 2.12; C11 1.22 2.53 2.91; H12 1.62 3.40 3.45; H13 0.40 2.84 2.24; H14 0.78 1.83 3.64; O15 1.92 0.79 1.44; C16 -1.98 0.97 1.88; O17 -2.15 1.03 3.04; C18 0.02 -0.89 2.55; O19 0.06 -1.32 3.63; Ir(s) 0.52 -1.20 -1.48; Ir(s) -0.02 1.52 -1.42; Ir(s) 2.43 0.62 -0.79; Ir(s) -1.75 -1.61 -0.11; Ir(s) -2.26 1.10 0.01; Ir(s) 4.28 2.42 0.02; Ir(s) 4.87 -0.26 -0.08; H(l) 8.89 0.63 1.62; H(l) 6.71 4.00 1.20; H(l) 6.28 -1.57 2.13"}}, "notes": ["In RPBE the reactant lies above the free molecule at this structure, so barriers and rates from that state mean little there."], "run_times": ["a search for a fragment's layers with the learned potential PET-MAD (240 atoms): 7,688 s on 16 vCPUs (Intel Xeon).", "anneals by molecular dynamics, and relaxations with a learned potential, and not DFT (168 atoms): 104 s on one shared H100.", "relaxations with a learned potential, and not DFT (168 atoms): 2 s on one shared H100.", "rev-vdW-DF2 relaxation of a slab in our DFT code, 4 runs (168 atoms): 283 to 827 s each on 16 vCPUs (AMD EPYC, Intel Xeon).", "rev-vdW-DF2 single point on a slab in our DFT code, with a search for lower electronic states, 4 runs (168 to 187 atoms): 118 to 827 s each on 16 vCPUs (AMD EPYC, Intel Xeon).", "a search for a fragment's poses with the learned potential PET-MAD (139 atoms): 2,344 s on 16 vCPUs (Intel Xeon).", "a search for a step's saddles with the learned potential PET-MAD, 2 runs (139 to 187 atoms): 1,364 to 2,105 s each on 16 vCPUs (AMD EPYC, Intel Xeon).", "a search for a fragment's poses among spectators with the learned potential PET-MAD (187 atoms): 3,305 s on 16 vCPUs (Intel Xeon).", "rev-vdW-DF2 search for a saddle and its ends in our DFT code, with the learned potential PET-MAD choosing the steps (187 atoms): 4,679 s on 16 vCPUs (Intel Xeon).", "r²SCAN+rVV10 single point on a slab in our DFT code, with a search for lower electronic states, 2 runs (168 to 187 atoms): 342 to 385 s each on 16 vCPUs (AMD EPYC, Intel Xeon).", "optB88-vdW single point on a slab in our DFT code, with a search for lower electronic states, 2 runs (168 to 187 atoms): 99 to 409 s each on 16 vCPUs (AMD EPYC, Intel Xeon).", "RPBE single point on a slab in our DFT code, with a search for lower electronic states, 2 runs (168 to 187 atoms): 74 to 97 s each on 16 vCPUs (AMD EPYC, Intel Xeon).", "rev-vdW-DF2 force constants of an adsorbate by finite differences in our DFT code, 4 runs (187 atoms): 1,201 to 4,494 s each on 16 vCPUs (AMD EPYC, Intel Xeon)."]}